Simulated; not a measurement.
{"formula": "CuMnAsO6", "space_group": "P-31c", "property": "band gap", "method": {"name": "HSE06, without phonons or spin–orbit coupling", "program": "dft", "known_error": "In our tests on 44 magnetic insulators of 3d metals, HSE06 missed the measured gap, mostly an edge of absorption, by 0.7 eV on average, and was usually too wide."}, "notes": ["Those differ slightly, which adds to the error of any difference between the runs, and can by itself fail a check.", "The least direct gap is taken within one spin.", "HSE06's band edges were sought on its k-mesh, at points where the ground state's bands lie at or near their edges, and where its own levels pointed to a narrower gap. So a place that symmetry doesn't fix is usually taken from those bands, and is only rough.", "HSE06 can hold up moments and open a false gap in a compound that is really a metal, as many with one d electron or a mixed valence are.", "Coordinates of k are in the reciprocal axes of the conventional cell.", "The remaining notes are on the crystal's structure and ground state.", "r²SCAN binds monovalent Cu in oxides too weakly against divalent Cu and the metal, by about 0.1 eV for each Cu atom in our test against measurement. So it makes Cu₂O unstable against CuO and Cu, though the real one is stable.", "r²SCAN+U can choose the wrong magnetic order, or give one to a crystal that really has none."], "caution": "The crystal's structure or ground state is in some doubt; see the notes after the results.", "values": {"band_gap_eV": 0.93, "gap_type": "indirect, but nearly direct", "valence_top_at": "near k = (0.53, −0.24, 0.49)", "conduction_bottom_at": "near k = (0.38, 0.23, 0.48)", "least_direct_gap_eV": 0.94, "least_direct_gap_at": "near k = (0.37, 0.24, 0.49)", "sizes_of_the_largest_moments_within_atomic_spheres_μB": {"Mn": 2.54, "Cu": 1.11, "O": 0.13}}, "structure": {"cell": {"a": 4.793, "c": 8.555}, "sites": [["Cu", "2b", 0, 0, 0], ["Mn", "2c", "1/3", "2/3", 0.25], ["As", "2d", "2/3", "1/3", 0.25], ["O", "12i", 0.0079, 0.3594, 0.6314]], "relaxed_in": "r²SCAN+U (U = 1.7 eV on Mn)", "starting_structure": "a calculated one from the Alexandria database"}, "ground_state": {"method": "r²SCAN+U", "program": "dft", "energy_above_hull_meV_per_atom": 66, "band_gap_eV": 0.0, "magnetic_order": "ferrimagnetic"}, "notes_on_the_results": {"notes": ["At their nearest, the two edges' k-points lie 0.14 Å⁻¹ apart.", "Both edges belong to the majority spin.", "The structure was relaxed as a metal's, since r²SCAN+U leaves it no gap.", "The remaining notes are on the crystal's structure and ground state.", "The Cu and Mn ions lie on a symmetry axis and, by a rough count from the net moment, may have their d level partly filled, and no run started from a Jahn–Teller distortion that alternates from ion to ion. So r²SCAN+U could have missed a gap that needs such a distortion, or an order of the orbitals or charges.", "The crystal comes out as a metal with its U, which suits insulators: a U favours moments, and an order of charges or orbitals that would open a gap can be missed."]}, "run_times": {"this_property": ["HSE06 single point with band energies, 5 runs (18 atoms, 144 k-points, spin-polarised): from 2.4 min (bands at 21 k-points) to 4.9 min (bands at 10 k-points) on 16 vCPUs, summing to 16 min.", "PBEsol+U single point, 6 runs (18 atoms, 18 k-points, spin-polarised): 8 to 17 s each on 4 vCPUs (AMD EPYC), summing to 68 s.", "PBEsol+U search for the lowest filling of the orbitals (18 atoms, 18 k-points, spin-polarised, light settings): 26 s on 4 vCPUs (AMD EPYC).", "HSE06 single point with band energies (18 atoms, 144 k-points, bands at 10 k-points, spin-polarised): 9.2 min on 16 vCPUs (AMD EPYC).", "Together these used 6.9 vCPU-hours."]}}